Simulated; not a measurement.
{"formula": "HfTi2TaN4", "space_group": "P2/m", "property": "optical response and colour of a metal", "method": {"name": "r²SCAN", "program": "dft", "known_error": "In our tests on 21 metals, its reflectance near 633 nm missed the measured one by 4 percentage points in the median, but by 19 to 28 in copper, TiN and AuAl₂, and in an earlier test by 38 in VN."}, "notes": ["The spectrum is that of independent particles, without local fields or spin–orbit coupling. The free electrons' damping isn't calculated, but taken as 0.1 eV. The transitions between bands are smeared by 0.1 eV, and their lifetimes, which would smooth peaks and dips, are left out.", "A reflectance is a flat surface's at normal incidence, and the colour is that of its mirror reflection in daylight. They and ε are means over polarisations. The film is free-standing and has that mean ε, and the sunlight is AM1.5G. The sphere is far smaller than the wavelength, and a value for a range is a mean over photon energy.", "The lowest plasmon is taken as the first energy at which ε₁ rises through zero with an ε₂ under 2, or under 5 if that zero is sharp. The strongest peak of energy loss can lie far higher. Over 8 eV ε₁ often grazes zero, so the plasmon can be many eV wide, and another zero could have counted. Its energy hasn't been tested against measurement."], "values": {"unscreened_plasma_energy_of_free_electrons_eV": 7.91, "least_unscreened_plasma_energy_over_polarisations_eV": 7.44, "polarisation_of_plasmon_and_onset": "none, as they are those of the mean ε", "lowest_plasmon_eV": 15.64, "interband_onset_eV": null, "reflectance_percent": {"450 nm": 64, "550 nm": 84, "633 nm": 90, "650 nm": 90}, "permittivity_at_633_nm": {"ε1": -15, "ε2": 3.6}, "interband_ε2": {"0.5 eV": 66, "0.75 eV": 17, "1 eV": 8.2, "1.25 eV": 5.8, "1.5 eV": 4.7, "2 eV": 2.6, "3 eV": 2.3, "5 eV": 4.4}, "plasmonic_quality_−ε1/ε2_at_633_nm": 4.3, "colour_CIELAB": {"L*": 93, "a*": -2, "b*": 16, "C*": 16}, "sunlight_absorbed_by_an_opaque_piece_percent": 16, "daylight_through_a_10_nm_film_percent": 56, "width_of_hyperbolic_range_eV": 0.0, "absorption_of_a_small_sphere_in_water_um2_per_um3": {"400 to 700 nm": 50, "700 to 1350 nm": 1.1}, "mean_interband_ε2_from_800_to_2500_nm": 14}, "structure": {"cell": {"a": 5.327, "b": 3.083, "c": 5.34, "beta": 109.56}, "sites": [["Hf", "1a", 0, 0, 0], ["Ti", "1e", 0.5, 0.5, 0], ["Ti", "1g", 0.5, 0, 0.5], ["Ta", "1f", 0, 0.5, 0.5], ["N", "2m", 0.2578, 0, 0.7498], ["N", "2n", 0.2588, 0.5, 0.2554]], "relaxed_in": "r²SCAN", "starting_structure": "a calculated one from the Alexandria database"}, "ground_state": {"method": "r²SCAN", "program": "dft", "energy_above_hull_meV_per_atom": 101, "magnetic_order": "none"}, "notes_on_the_results": {"notes": ["The free electrons' plasma energy is 7.91 eV (8.2 along a, 8.1 along b and 7.4 perpendicular to the ab plane). The mean ε₁ first rises through zero at 3.32 eV, but with an ε₂ of 2.5 that is too damped to count as a plasmon. With such a loss a zero counts only if its width is under a fifth of its energy, and this one's width is 0.86 eV. The lowest zero that is sharp, or has little loss, is the plasmon at 15.64 eV.", "Up to 8 eV, the mean ε₂ of the transitions between bands has a local peak of 8.5 at 6.5 eV. It is already over 1 at 0.3 eV, the lowest energy that is looked at, so no onset is given. A clear window, in which it stays under 1 just above the plasmon, is looked for only where the plasmon lies under 5 eV.", "At 633 nm, depending on the polarisation, the reflectance runs from 88 to 91%, a contrast of 3 points.", "Between 0.5 and 5 eV, a small sphere of it in water absorbs with its most prominent peak at 2.83 eV, where its cross-section for each volume is 118 μm² per μm³ and ε is −3.7 + 2.2i for the polarisation that absorbs most. The sphere's plasmon needs ε₁ near −3.5 and a small ε₂.", "From 3.27 eV to 3.39 eV, ε₁ is negative for one polarisation and positive for another. But to count as hyperbolic it has to be larger in size than ε₂ in both, and no such range is 0.05 eV wide. Within that stretch it comes nearest at 3.34 eV, where ε is −0.29 + 2.1i perpendicular to the bc plane and 0.39 + 2.9i along c."]}, "run_times": {"this_property": ["r²SCAN single point with independent-particle optics (8 atoms, 686 k-points, 92 bands, k·p interpolation between the k-points): 2.6 min on 4 vCPUs (Intel Xeon)."]}}